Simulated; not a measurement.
{"formula": "Hf2CoSb", "space_group": "P2_1/m", "property": "magnetic moments under pressure", "method": {"name": "r²SCAN, from cells of slightly less and more volume with the shape and atoms relaxed, at 0 K", "program": "dft", "known_error": "In our tests of r²SCAN on three strongly magnetic metals, the net moment's fall with pressure was within 12% of the measured one in two of them, but three times too small in YFe₂, and in 29 crystals whose d ln m/d ln V was 1 or more, another meta-GGA found no magnetic order in half, and typically differed by a factor of two in the rest."}, "notes": ["The values leave out spin–orbit coupling.", "The remaining notes are on the crystal's structure and ground state.", "r²SCAN puts the magnetic metals Cr, Fe and Co too low in energy beside many of their compounds, so one that has been made can seem unstable, most of all where that element is among its competing phases."], "caution": "The crystal's structure or ground state is in some doubt; see the notes after the results.", "structure": {"cell": {"a": 5.605, "b": 3.745, "c": 7.705, "beta": 107.06}, "sites": [["Hf", "2e", 0.1639, 0.25, 0.4023], ["Hf", "2e", 0.7621, 0.25, 0.9484], ["Co", "2e", 0.1133, 0.25, 0.7908], ["Sb", "2e", 0.6125, 0.25, 0.2896]], "relaxed_in": "r²SCAN", "starting_structure": "a calculated one from the Alexandria database"}, "values": {"log_moment_slope_with_log_volume": 4.68, "hydrostatic_bulk_modulus_GPa": 123}, "ground_state": {"method": "r²SCAN", "program": "dft", "energy_above_hull_meV_per_atom": 102, "magnetic_order": "antiferromagnetic"}, "notes_on_the_results": {"notes": ["With 2% less and more volume (steps of 0.02 in ln V), and the shape and atoms relaxed, in the same magnetic order, the pressure changes by +2.57 and −2.35 GPa, which is a bulk modulus of 123 GPa. Each 1% of volume changes a by 0.31%, b by 0.36% and c by 0.28%, and the angles too.", "The integral of the spin density's size, which is 0.33 μB per atom, changes by −10.03% when squeezed and by +8.70% when stretched, so d ln m/d ln V is 4.68.", "The remaining notes are on the crystal's structure and ground state.", "Only some starts reach its moments, and DFT often gives such a metal moments that the real one lacks, so this one's may not be real."]}, "run_times": {"this_property": ["r²SCAN relaxation in a fixed cell, 11 runs (16 atoms, 320 k-points, spin-polarised): from 2.8 min (3 steps) to 6.3 min (4 steps) on 16 vCPUs (Intel Xeon), summing to 49 min."]}}